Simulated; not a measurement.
{"material": "amorphous Al₀.₈La₀.₂O₁.₀₉N₀.₂₇ on 4H-SiC", "family": "amorphous insulators on GaN and silicon carbide", "design": {"channel": "4H-SiC", "host": "Al", "guest": "La", "share": 0.2, "nitrogen": 0.2}, "what": "one periodic stack of amorphous Al₀.₈La₀.₂O₁.₀₉N₀.₂₇ and 4H-SiC(0001), with two interfaces", "formula": "Al38La9C120H24N15O60Si120", "method": "Quenched from the melt with the learned potential PET-MAD, and partly relaxed in r²SCAN with the channel's inner planes held. The barriers use this stack's line-up, HSE06 edges for the channel, and dielectric-dependent PBE0 edges for the vibrating glass. The channel is two mirrored halves, whose backs are capped with hydrogen and face each other across a gap.", "check_against_measurements": {"summary": "Barriers for holes were compared with 18 photoemission values from three groups, mostly of simple oxides on GaN. A change of insulator within one group's values was 0.63 eV off, against 1.03 eV for predicting no change, but among the metal oxides alone it was hardly better than predicting no change. Barriers for electrons failed the same check (1.6 eV off, no better than no change), and oxynitrides, the interface's own dipole and the other properties are unchecked.", "properties": {"barrier for holes": {"bar": "missed, with an error in a change of 0.63 eV, where 0.5 was allowed and predicting no change gives 1.03", "least_change_taken_as_resolved": "0.65 eV"}}, "failed": {"barrier for electrons": "an error in a change of 1.63 eV, against a bar of 0.50 and 1.60 for predicting no change"}}, "known_limit": "Against 12 measured cases on GaN and SiC, ten of this method's conduction edges were within about 0.8 eV, as often high as low. MgO's was about 3 eV too low, and that of an oxide of Al and Ti 1.5 eV too high. So a change in the barrier for electrons between insulators was no better than predicting none.", "caveats": ["By our own rule, a cell is partly crystallised if its cations' strongest Bragg peak is over half a perfect crystal's. Glassy ones have 0.15 to 0.4 of it, and some lie between.", "The hybrid's gaps of these glasses can miss those of real films by about 2 eV either way. Silica's is 9.9 eV against a measured 8.9 (Afanas'ev and Stesmans, 2000), and MgO's barriers on GaN are 2.3 eV for holes and 0.1 for electrons, against a measured 1.2 and 2.8 (Supardan and colleagues, 2019)."], "against_photoemission": "This very pair wasn't compared. In the check's Al₂O₃ on 4H-SiC, the insulator's conduction edge over the channel's valence edge is 0.82 eV below one group's measured value, and the barrier for holes is 0.71 eV above one group's measured value. Nitrogen moves the valence edge, and this design may miss by another amount.", "quench_ps": 13.8, "partly_crystallised": false, "strongest_bragg_peak_of_the_cations": 0.175, "barriers_ev": {"electrons": 1.023, "holes": 1.136}, "r2scan_gap_at_one_k_point_ev": 2.58, "largest_force_left_ev_angstrom": 0.115, "structure_from_learned_potential": {"lattice_angstrom": [[9.228, 5.328, 0.0], [-9.228, 5.328, 0.0], [0.0, 0.0, 45.258]], "sites_fractional": [["Si", 0.0043, 0.5071, 0.6054], ["Si", 0.1626, 0.8379, 0.6063], ["Si", 0.9961, 0.006, 0.6074], ["Si", 0.169, 0.3425, 0.6082], ["Si", 0.3353, 0.6722, 0.6046], ["Si", 0.3344, 0.1646, 0.6051], ["Si", 0.5026, 0.5038, 0.6052], ["Si", 0.6665, 0.839, 0.6053], ["Si", 0.502, 0.0013, 0.6028], ["Si", 0.6703, 0.3385, 0.6027], ["Si", 0.8392, 0.6772, 0.6073], ["Si", 0.8354, 0.1734, 0.6052], ["C", 0.1693, 0.6732, 0.5916], ["C", 0.3339, 0.0011, 0.5911], ["C", 0.1695, 0.1725, 0.5942], ["C", 0.3362, 0.5046, 0.5922], ["C", 0.5008, 0.8354, 0.5904], ["C", 0.4998, 0.3346, 0.5917], ["C", 0.6692, 0.6712, 0.5928], ["C", 0.8317, 0.0053, 0.5917], ["C", 0.6678, 0.1703, 0.5909], ["C", 0.8357, 0.5074, 0.5919], ["C", 0.9995, 0.8397, 0.5915], ["C", 0.0026, 0.3372, 0.5915], ["Si", 0.1669, 0.6678, 0.55], ["Si", 0.3326, 0.9998, 0.5495], ["Si", 0.1668, 0.1677, 0.5509], ["Si", 0.3334, 0.5005, 0.5501], ["Si", 0.4999, 0.8332, 0.5491], ["Si", 0.4994, 0.3333, 0.5495], ["Si", 0.6676, 0.6677, 0.5503], ["Si", 0.8333, 0.0009, 0.55], ["Si", 0.6673, 0.1673, 0.5491], ["Si", 0.8343, 0.5021, 0.5499], ["Si", 0.9995, 0.8341, 0.5502], ["Si", 0.0008, 0.3336, 0.5501], ["C", 0.1667, 0.5, 0.5361], ["C", 0.3333, 0.8333, 0.5361], ["C", 0.1667, 1.0, 0.5361], ["C", 0.3333, 0.3333, 0.5361], ["C", 0.5, 0.6667, 0.5361], ["C", 0.5, 0.1667, 0.5361], ["C", 0.6667, 0.5, 0.5361], ["C", 0.8333, 0.8333, 0.5361], ["C", 0.6667, 1.0, 0.5361], ["C", 0.8333, 0.3333, 0.5361], ["C", 0.0, 0.6667, 0.5361], ["C", 0.0, 0.1667, 0.5361], ["Si", 0.1667, 0.5, 0.4942], ["Si", 0.3333, 0.8333, 0.4942], ["Si", 0.1667, 1.0, 0.4942], ["Si", 0.3333, 0.3333, 0.4942], ["Si", 0.5, 0.6667, 0.4942], ["Si", 0.5, 0.1667, 0.4942], ["Si", 0.6667, 0.5, 0.4942], ["Si", 0.8333, 0.8333, 0.4942], ["Si", 0.6667, 1.0, 0.4942], ["Si", 0.8333, 0.3333, 0.4942], ["Si", 0.0, 0.6667, 0.4942], ["Si", 0.0, 0.1667, 0.4942], ["C", 0.1667, 0.6667, 0.4803], ["C", 0.3333, 0.0, 0.4803], ["C", 0.1667, 0.1667, 0.4803], ["C", 0.3333, 0.5, 0.4803], ["C", 0.5, 0.8333, 0.4803], ["C", 0.5, 0.3333, 0.4803], ["C", 0.6667, 0.6667, 0.4803], ["C", 0.8333, 0.0, 0.4803], ["C", 0.6667, 0.1667, 0.4803], ["C", 0.8333, 0.5, 0.4803], ["C", 0.0, 0.8333, 0.4803], ["C", 0.0, 0.3333, 0.4803], ["Si", 0.1667, 0.6667, 0.4386], ["Si", 0.3333, 0.0, 0.4386], ["Si", 0.1667, 0.1667, 0.4386], ["Si", 0.3333, 0.5, 0.4386], ["Si", 0.5, 0.8333, 0.4386], ["Si", 0.5, 0.3333, 0.4386], ["Si", 0.6667, 0.6667, 0.4386], ["Si", 0.8333, 0.0, 0.4386], ["Si", 0.6667, 0.1667, 0.4386], ["Si", 0.8333, 0.5, 0.4386], ["Si", 0.0, 0.8333, 0.4386], ["Si", 0.0, 0.3333, 0.4386], ["C", 1.0, 0.5, 0.4248], ["C", 0.1667, 0.8333, 0.4248], ["C", 0.0, 0.0, 0.4248], ["C", 0.1667, 0.3333, 0.4248], ["C", 0.3333, 0.6667, 0.4248], ["C", 0.3333, 0.1667, 0.4248], ["C", 0.5, 0.5, 0.4248], ["C", 0.6667, 0.8333, 0.4248], ["C", 0.5, 1.0, 0.4248], ["C", 0.6667, 0.3333, 0.4248], ["C", 0.8333, 0.6667, 0.4248], ["C", 0.8333, 0.1667, 0.4248], ["Si", 1.0, 0.5, 0.383], ["Si", 0.1667, 0.8333, 0.383], ["Si", 0.0, 0.0, 0.383], ["Si", 0.1667, 0.3333, 0.383], ["Si", 0.3333, 0.6667, 0.383], ["Si", 0.3333, 0.1667, 0.383], ["Si", 0.5, 0.5, 0.383], ["Si", 0.6667, 0.8333, 0.383], ["Si", 0.5, 1.0, 0.383], ["Si", 0.6667, 0.3333, 0.383], ["Si", 0.8333, 0.6667, 0.383], ["Si", 0.8333, 0.1667, 0.383], ["C", 0.1667, 0.6667, 0.369], ["C", 0.3333, 0.0, 0.369], ["C", 0.1667, 0.1667, 0.369], ["C", 0.3333, 0.5, 0.369], ["C", 0.5, 0.8333, 0.369], ["C", 0.5, 0.3333, 0.369], ["C", 0.6667, 0.6667, 0.369], ["C", 0.8333, 0.0, 0.369], ["C", 0.6667, 0.1667, 0.369], ["C", 0.8333, 0.5, 0.369], ["C", 0.0, 0.8333, 0.369], ["C", 0.0, 0.3333, 0.369], ["H", 0.1667, 0.6667, 0.3454], ["H", 0.3333, 0.0, 0.3454], ["H", 0.1667, 0.1667, 0.3454], ["H", 0.3333, 0.5, 0.3454], ["H", 0.5, 0.8333, 0.3454], ["H", 0.5, 0.3333, 0.3454], ["H", 0.6667, 0.6667, 0.3454], ["H", 0.8333, 0.0, 0.3454], ["H", 0.6667, 0.1667, 0.3454], ["H", 0.8333, 0.5, 0.3454], ["H", 0.0, 0.8333, 0.3454], ["H", 0.0, 0.3333, 0.3454], ["Si", 0.9955, 0.5006, 0.9994], ["Si", 0.1681, 0.8328, 0.0033], ["Si", 0.9991, 0.9923, 0.9975], ["Si", 0.1565, 0.3302, 0.9974], ["Si", 0.3306, 0.6651, 0.9987], ["Si", 0.3339, 0.1644, 0.0003], ["Si", 0.4955, 0.5021, 0.9982], ["Si", 0.6603, 0.8341, 0.999], ["Si", 0.498, 0.9987, 0.0037], ["Si", 0.6657, 0.3379, 0.9999], ["Si", 0.8348, 0.6715, 0.0029], ["Si", 0.8258, 0.1639, 0.9978], ["C", 0.1649, 0.6642, 0.0138], ["C", 0.3324, 0.0011, 0.0157], ["C", 0.1641, 0.1643, 0.0111], ["C", 0.3271, 0.4964, 0.0127], ["C", 0.4966, 0.8309, 0.015], ["C", 0.4978, 0.3348, 0.0129], ["C", 0.6636, 0.6685, 0.0131], ["C", 0.8326, 0.9981, 0.0116], ["C", 0.6648, 0.1699, 0.0139], ["C", 0.8302, 0.5011, 0.0145], ["C", 0.0015, 0.835, 0.0154], ["C", 0.9938, 0.3314, 0.0132], ["Si", 0.1666, 0.6654, 0.0556], ["Si", 0.3332, 0.0006, 0.0568], ["Si", 0.1658, 0.1664, 0.0546], ["Si", 0.3317, 0.499, 0.0548], ["Si", 0.4995, 0.8322, 0.0561], ["Si", 0.4997, 0.3339, 0.0554], ["Si", 0.6654, 0.6671, 0.0553], ["Si", 0.8336, 0.9998, 0.0546], ["Si", 0.6674, 0.1682, 0.0557], ["Si", 0.8327, 0.4995, 0.056], ["Si", 0.0001, 0.8343, 0.0565], ["Si", 0.9991, 0.333, 0.0549], ["C", 0.1667, 0.5, 0.0694], ["C", 0.3333, 0.8333, 0.0694], ["C", 0.1667, 1.0, 0.0694], ["C", 0.3333, 0.3333, 0.0694], ["C", 0.5, 0.6667, 0.0694], ["C", 0.5, 0.1667, 0.0694], ["C", 0.6667, 0.5, 0.0694], ["C", 0.8333, 0.8333, 0.0694], ["C", 0.6667, 1.0, 0.0694], ["C", 0.8333, 0.3333, 0.0694], ["C", 0.0, 0.6667, 0.0694], ["C", 0.0, 0.1667, 0.0694], ["Si", 0.1667, 0.5, 0.1113], ["Si", 0.3333, 0.8333, 0.1113], ["Si", 0.1667, 1.0, 0.1113], ["Si", 0.3333, 0.3333, 0.1113], ["Si", 0.5, 0.6667, 0.1113], ["Si", 0.5, 0.1667, 0.1113], ["Si", 0.6667, 0.5, 0.1113], ["Si", 0.8333, 0.8333, 0.1113], ["Si", 0.6667, 1.0, 0.1113], ["Si", 0.8333, 0.3333, 0.1113], ["Si", 0.0, 0.6667, 0.1113], ["Si", 0.0, 0.1667, 0.1113], ["C", 0.1667, 0.6667, 0.1252], ["C", 0.3333, 0.0, 0.1252], ["C", 0.1667, 0.1667, 0.1252], ["C", 0.3333, 0.5, 0.1252], ["C", 0.5, 0.8333, 0.1252], ["C", 0.5, 0.3333, 0.1252], ["C", 0.6667, 0.6667, 0.1252], ["C", 0.8333, 0.0, 0.1252], ["C", 0.6667, 0.1667, 0.1252], ["C", 0.8333, 0.5, 0.1252], ["C", 0.0, 0.8333, 0.1252], ["C", 0.0, 0.3333, 0.1252], ["Si", 0.1667, 0.6667, 0.1669], ["Si", 0.3333, 0.0, 0.1669], ["Si", 0.1667, 0.1667, 0.1669], ["Si", 0.3333, 0.5, 0.1669], ["Si", 0.5, 0.8333, 0.1669], ["Si", 0.5, 0.3333, 0.1669], ["Si", 0.6667, 0.6667, 0.1669], ["Si", 0.8333, 0.0, 0.1669], ["Si", 0.6667, 0.1667, 0.1669], ["Si", 0.8333, 0.5, 0.1669], ["Si", 0.0, 0.8333, 0.1669], ["Si", 0.0, 0.3333, 0.1669], ["C", 1.0, 0.5, 0.1807], ["C", 0.1667, 0.8333, 0.1807], ["C", 0.0, 0.0, 0.1807], ["C", 0.1667, 0.3333, 0.1807], ["C", 0.3333, 0.6667, 0.1807], ["C", 0.3333, 0.1667, 0.1807], ["C", 0.5, 0.5, 0.1807], ["C", 0.6667, 0.8333, 0.1807], ["C", 0.5, 1.0, 0.1807], ["C", 0.6667, 0.3333, 0.1807], ["C", 0.8333, 0.6667, 0.1807], ["C", 0.8333, 0.1667, 0.1807], ["Si", 1.0, 0.5, 0.2225], ["Si", 0.1667, 0.8333, 0.2225], ["Si", 0.0, 0.0, 0.2225], ["Si", 0.1667, 0.3333, 0.2225], ["Si", 0.3333, 0.6667, 0.2225], ["Si", 0.3333, 0.1667, 0.2225], ["Si", 0.5, 0.5, 0.2225], ["Si", 0.6667, 0.8333, 0.2225], ["Si", 0.5, 1.0, 0.2225], ["Si", 0.6667, 0.3333, 0.2225], ["Si", 0.8333, 0.6667, 0.2225], ["Si", 0.8333, 0.1667, 0.2225], ["C", 0.1667, 0.6667, 0.2365], ["C", 0.3333, 0.0, 0.2365], ["C", 0.1667, 0.1667, 0.2365], ["C", 0.3333, 0.5, 0.2365], ["C", 0.5, 0.8333, 0.2365], ["C", 0.5, 0.3333, 0.2365], ["C", 0.6667, 0.6667, 0.2365], ["C", 0.8333, 0.0, 0.2365], ["C", 0.6667, 0.1667, 0.2365], ["C", 0.8333, 0.5, 0.2365], ["C", 0.0, 0.8333, 0.2365], ["C", 0.0, 0.3333, 0.2365], ["H", 0.1667, 0.6667, 0.2601], ["H", 0.3333, 0.0, 0.2601], ["H", 0.1667, 0.1667, 0.2601], ["H", 0.3333, 0.5, 0.2601], ["H", 0.5, 0.8333, 0.2601], ["H", 0.5, 0.3333, 0.2601], ["H", 0.6667, 0.6667, 0.2601], ["H", 0.8333, 0.0, 0.2601], ["H", 0.6667, 0.1667, 0.2601], ["H", 0.8333, 0.5, 0.2601], ["H", 0.0, 0.8333, 0.2601], ["H", 0.0, 0.3333, 0.2601], ["N", 0.9198, 0.7963, 0.7711], ["La", 0.689, 0.3294, 0.7344], ["Al", 0.0579, 0.9715, 0.8628], ["Al", 0.5097, 0.4678, 0.7853], ["O", 0.0063, 0.9628, 0.9608], ["O", 0.9664, 0.1532, 0.7277], ["O", 0.8875, 0.9569, 0.8747], ["O", 0.5622, 0.6411, 0.7717], ["La", 0.1519, 0.4093, 0.7422], ["Al", 0.5919, 0.4958, 0.854], ["O", 0.468, 0.5601, 0.7163], ["O", 0.1087, 0.743, 0.7296], ["O", 0.1608, 0.0813, 0.7612], ["O", 0.384, 0.0292, 0.7478], ["La", 0.8418, 0.0348, 0.6803], ["Al", 0.5426, 0.7394, 0.733], ["N", 0.9778, 0.4979, 0.9617], ["O", 0.9044, 0.1827, 0.7858], ["Al", 0.7607, 0.2253, 0.7903], ["O", 0.963, 0.4514, 0.7437], ["Al", 0.343, 0.9889, 0.9447], ["N", 0.4707, 0.0066, 0.9143], ["Al", 0.7442, 0.7923, 0.7756], ["O", 0.1845, 0.9058, 0.9169], ["O", 0.6343, 0.8327, 0.9625], ["O", 0.8238, 0.1881, 0.6418], ["Al", 0.4868, 0.8313, 0.6623], ["O", 0.4604, 0.9102, 0.8024], ["O", 0.8999, 0.6473, 0.9169], ["O", 0.5386, 0.3661, 0.6927], ["O", 0.2054, 0.5437, 0.7856], ["O", 0.7168, 0.8761, 0.8072], ["O", 0.5787, 0.8108, 0.6927], ["Al", 0.1711, 0.5248, 0.6601], ["O", 0.2398, 0.2582, 0.7127], ["Al", 0.3413, 0.9682, 0.8184], ["O", 0.1785, 0.3745, 0.6436], ["Al", 0.2713, 0.7624, 0.7143], ["Al", 0.3376, 0.9782, 0.6573], ["O", 0.4073, 0.788, 0.7417], ["Al", 0.9679, 0.336, 0.9477], ["O", 0.1192, 0.3144, 0.9615], ["Al", 0.5114, 0.3297, 0.6556], ["O", 0.3391, 0.677, 0.6422], ["O", 0.2611, 0.7049, 0.8829], ["O", 0.7253, 0.2288, 0.8292], ["Al", 0.9857, 0.5457, 0.7097], ["N", 0.496, 0.5051, 0.9601], ["Al", 0.8139, 0.0687, 0.7531], ["O", 0.3743, 0.8906, 0.6863], ["N", 0.8084, 0.159, 0.9601], ["O", 0.1822, 0.8486, 0.9671], ["Al", 0.3053, 0.8848, 0.8908], ["O", 0.845, 0.6074, 0.713], ["O", 0.3432, 0.6673, 0.9629], ["Al", 0.2881, 0.2227, 0.8245], ["Al", 0.0305, 0.8129, 0.9428], ["Al", 0.015, 0.8742, 0.6611], ["N", 0.0988, 0.0638, 0.8255], ["Al", 0.8349, 0.5251, 0.9482], ["O", 0.3694, 0.1602, 0.6434], ["Al", 0.4895, 0.6646, 0.9449], ["O", 0.2957, 0.453, 0.8907], ["O", 0.0068, 0.7886, 0.8655], ["N", 0.1716, 0.5723, 0.6989], ["O", 0.645, 0.8392, 0.6414], ["O", 0.8625, 0.6834, 0.9669], ["Al", 0.2555, 0.4892, 0.8175], ["Al", 0.5472, 0.8269, 0.8239], ["Al", 0.3541, 0.1533, 0.7654], ["N", 0.162, 0.8597, 0.6436], ["O", 0.108, 0.3762, 0.8403], ["Al", 0.4212, 0.3778, 0.7196], ["O", 0.5172, 0.7177, 0.9068], ["La", 0.6739, 0.6483, 0.6821], ["O", 0.5128, 0.486, 0.6418], ["O", 0.614, 0.9164, 0.8575], ["O", 0.3308, 0.3825, 0.8033], ["Al", 0.3197, 0.3043, 0.8887], ["O", 0.672, 0.3384, 0.6405], ["N", 0.0004, 0.9196, 0.7014], ["O", 0.9606, 0.3131, 0.909], ["O", 0.1635, 0.1328, 0.8859], ["O", 0.3831, 0.1467, 0.8049], ["N", 0.7292, 0.8804, 0.7418], ["La", 0.033, 0.6246, 0.7841], ["La", 0.975, 0.0991, 0.9209], ["Al", 0.6312, 0.0074, 0.941], ["O", 0.4093, 0.6423, 0.8382], ["Al", 0.4876, 0.3406, 0.947], ["O", 0.4136, 0.3262, 0.8544], ["Al", 0.0963, 0.0898, 0.7243], ["O", 0.1777, 0.8665, 0.8008], ["N", 0.7347, 0.4553, 0.8669], ["Al", 0.6863, 0.8494, 0.8846], ["La", 0.897, 0.1154, 0.835], ["O", 0.3586, 0.1605, 0.963], ["N", 0.9776, 0.0069, 0.6443], ["O", 0.4935, 0.9854, 0.6396], ["O", 0.8434, 0.3669, 0.693], ["Al", 0.7639, 0.4258, 0.8253], ["Al", 0.486, 0.9582, 0.7619], ["O", 0.7714, 0.3947, 0.7853], ["Al", 0.9611, 0.7818, 0.7308], ["N", 0.4768, 0.3412, 0.7549], ["Al", 0.0726, 0.948, 0.7914], ["O", 0.4907, 0.9953, 0.9677], ["O", 0.954, 0.5329, 0.8291], ["La", 0.0322, 0.4947, 0.8733], ["O", 0.4583, 0.3013, 0.9099], ["N", 0.0057, 0.5064, 0.6425], ["O", 0.3499, 0.9883, 0.857], ["O", 0.6647, 0.3681, 0.9613], ["N", 0.6688, 0.1148, 0.7576], ["O", 0.8517, 0.6998, 0.644], ["Al", 0.8408, 0.3554, 0.6555], ["O", 0.6821, 0.6738, 0.8717], ["Al", 0.3787, 0.633, 0.8798], ["Al", 0.8409, 0.6531, 0.8793], ["La", 0.5758, 0.1849, 0.8778], ["O", 0.6292, 0.4923, 0.8157], ["O", 0.7319, 0.9833, 0.9126]]}, "structure_after_r2scan": {"lattice_angstrom": [[9.228, 5.328, 0.0], [-9.228, 5.328, 0.0], [0.0, 0.0, 45.258]], "sites_fractional": [["Si", 0.0045, 0.5046, 0.6057], ["Si", 0.1637, 0.836, 0.6063], ["Si", 0.9965, 0.0036, 0.6077], ["Si", 0.1693, 0.3399, 0.6078], ["Si", 0.3358, 0.6699, 0.6044], ["Si", 0.3349, 0.1624, 0.6054], ["Si", 0.503, 0.5014, 0.6054], ["Si", 0.6668, 0.8371, 0.6053], ["Si", 0.5024, 0.9992, 0.603], ["Si", 0.6712, 0.3363, 0.6029], ["Si", 0.8392, 0.6745, 0.6071], ["Si", 0.8356, 0.1704, 0.605], ["C", 0.1695, 0.671, 0.5917], ["C", 0.3347, 0.9997, 0.5911], ["C", 0.1698, 0.1702, 0.5943], ["C", 0.3371, 0.5028, 0.5922], ["C", 0.5011, 0.8337, 0.5904], ["C", 0.5005, 0.3327, 0.5919], ["C", 0.6692, 0.6693, 0.5929], ["C", 0.8324, 0.0032, 0.5916], ["C", 0.6679, 0.1683, 0.5909], ["C", 0.836, 0.5053, 0.5919], ["C", 0.0001, 0.8376, 0.5915], ["C", 0.0027, 0.3352, 0.5914], ["Si", 0.1669, 0.6674, 0.5501], ["Si", 0.3328, 0.9995, 0.5496], ["Si", 0.1669, 0.1672, 0.551], ["Si", 0.3337, 0.5003, 0.5501], ["Si", 0.4999, 0.8329, 0.5492], ["Si", 0.4995, 0.3329, 0.5496], ["Si", 0.6675, 0.6674, 0.5504], ["Si", 0.8334, 0.0005, 0.5501], ["Si", 0.6671, 0.1668, 0.5493], ["Si", 0.8344, 0.5017, 0.55], ["Si", 0.9996, 0.8338, 0.5503], ["Si", 0.0008, 0.3333, 0.5501], ["C", 0.1667, 0.5, 0.5361], ["C", 0.3333, 0.8333, 0.5361], ["C", 0.1667, 1.0, 0.5361], ["C", 0.3333, 0.3333, 0.5361], ["C", 0.5, 0.6667, 0.5361], ["C", 0.5, 0.1667, 0.5361], ["C", 0.6667, 0.5, 0.5361], ["C", 0.8333, 0.8333, 0.5361], ["C", 0.6667, 1.0, 0.5361], ["C", 0.8333, 0.3333, 0.5361], ["C", 0.0, 0.6667, 0.5361], ["C", 0.0, 0.1667, 0.5361], ["Si", 0.1667, 0.5, 0.4942], ["Si", 0.3333, 0.8333, 0.4942], ["Si", 0.1667, 1.0, 0.4942], ["Si", 0.3333, 0.3333, 0.4942], ["Si", 0.5, 0.6667, 0.4942], ["Si", 0.5, 0.1667, 0.4942], ["Si", 0.6667, 0.5, 0.4942], ["Si", 0.8333, 0.8333, 0.4942], ["Si", 0.6667, 1.0, 0.4942], ["Si", 0.8333, 0.3333, 0.4942], ["Si", 0.0, 0.6667, 0.4942], ["Si", 0.0, 0.1667, 0.4942], ["C", 0.1667, 0.6667, 0.4803], ["C", 0.3333, 0.0, 0.4803], ["C", 0.1667, 0.1667, 0.4803], ["C", 0.3333, 0.5, 0.4803], ["C", 0.5, 0.8333, 0.4803], ["C", 0.5, 0.3333, 0.4803], ["C", 0.6667, 0.6667, 0.4803], ["C", 0.8333, 0.0, 0.4803], ["C", 0.6667, 0.1667, 0.4803], ["C", 0.8333, 0.5, 0.4803], ["C", 0.0, 0.8333, 0.4803], ["C", 0.0, 0.3333, 0.4803], ["Si", 0.1667, 0.6667, 0.4386], ["Si", 0.3333, 0.0, 0.4386], ["Si", 0.1667, 0.1667, 0.4386], ["Si", 0.3333, 0.5, 0.4386], ["Si", 0.5, 0.8333, 0.4386], ["Si", 0.5, 0.3333, 0.4386], ["Si", 0.6667, 0.6667, 0.4386], ["Si", 0.8333, 0.0, 0.4386], ["Si", 0.6667, 0.1667, 0.4386], ["Si", 0.8333, 0.5, 0.4386], ["Si", 0.0, 0.8333, 0.4386], ["Si", 0.0, 0.3333, 0.4386], ["C", 1.0, 0.5, 0.4248], ["C", 0.1667, 0.8333, 0.4248], ["C", 0.0, 0.0, 0.4248], ["C", 0.1667, 0.3333, 0.4248], ["C", 0.3333, 0.6667, 0.4248], ["C", 0.3333, 0.1667, 0.4248], ["C", 0.5, 0.5, 0.4248], ["C", 0.6667, 0.8333, 0.4248], ["C", 0.5, 1.0, 0.4248], ["C", 0.6667, 0.3333, 0.4248], ["C", 0.8333, 0.6667, 0.4248], ["C", 0.8333, 0.1667, 0.4248], ["Si", 1.0, 0.5, 0.383], ["Si", 0.1667, 0.8333, 0.383], ["Si", 0.0, 0.0, 0.383], ["Si", 0.1667, 0.3333, 0.383], ["Si", 0.3333, 0.6667, 0.383], ["Si", 0.3333, 0.1667, 0.383], ["Si", 0.5, 0.5, 0.383], ["Si", 0.6667, 0.8333, 0.383], ["Si", 0.5, 1.0, 0.383], ["Si", 0.6667, 0.3333, 0.383], ["Si", 0.8333, 0.6667, 0.383], ["Si", 0.8333, 0.1667, 0.383], ["C", 0.1667, 0.6667, 0.369], ["C", 0.3333, 0.0, 0.369], ["C", 0.1667, 0.1667, 0.369], ["C", 0.3333, 0.5, 0.369], ["C", 0.5, 0.8333, 0.369], ["C", 0.5, 0.3333, 0.369], ["C", 0.6667, 0.6667, 0.369], ["C", 0.8333, 0.0, 0.369], ["C", 0.6667, 0.1667, 0.369], ["C", 0.8333, 0.5, 0.369], ["C", 0.0, 0.8333, 0.369], ["C", 0.0, 0.3333, 0.369], ["H", 0.1667, 0.6667, 0.3454], ["H", 0.3333, 0.0, 0.3454], ["H", 0.1667, 0.1667, 0.3454], ["H", 0.3333, 0.5, 0.3454], ["H", 0.5, 0.8333, 0.3454], ["H", 0.5, 0.3333, 0.3454], ["H", 0.6667, 0.6667, 0.3454], ["H", 0.8333, 0.0, 0.3454], ["H", 0.6667, 0.1667, 0.3454], ["H", 0.8333, 0.5, 0.3454], ["H", 0.0, 0.8333, 0.3454], ["H", 0.0, 0.3333, 0.3454], ["Si", 0.9961, 0.4983, 0.9993], ["Si", 0.1687, 0.8313, 0.0033], ["Si", 0.9997, 0.9905, 0.9975], ["Si", 0.157, 0.3281, 0.9974], ["Si", 0.3313, 0.6634, 0.9988], ["Si", 0.3343, 0.162, 0.0003], ["Si", 0.4956, 0.4992, 0.9984], ["Si", 0.6606, 0.8317, 0.9993], ["Si", 0.4981, 0.9969, 0.0035], ["Si", 0.6662, 0.3359, 0.0003], ["Si", 0.8355, 0.6697, 0.0029], ["Si", 0.8255, 0.1606, 0.9978], ["C", 0.1654, 0.6627, 0.0138], ["C", 0.3328, 0.9992, 0.0158], ["C", 0.1649, 0.1628, 0.011], ["C", 0.3274, 0.4946, 0.0128], ["C", 0.4972, 0.8298, 0.0151], ["C", 0.498, 0.3325, 0.0131], ["C", 0.6644, 0.6664, 0.0131], ["C", 0.8331, 0.996, 0.0117], ["C", 0.665, 0.1679, 0.0139], ["C", 0.8308, 0.4996, 0.0147], ["C", 0.002, 0.8334, 0.0155], ["C", 0.9943, 0.3294, 0.0132], ["Si", 0.1666, 0.6651, 0.0555], ["Si", 0.3333, 0.0002, 0.0567], ["Si", 0.166, 0.166, 0.0545], ["Si", 0.3316, 0.4987, 0.0547], ["Si", 0.4994, 0.8319, 0.056], ["Si", 0.4996, 0.3334, 0.0554], ["Si", 0.6656, 0.6668, 0.0553], ["Si", 0.8337, 0.9993, 0.0545], ["Si", 0.6673, 0.1678, 0.0556], ["Si", 0.8328, 0.4992, 0.056], ["Si", 0.0003, 0.834, 0.0564], ["Si", 0.999, 0.3326, 0.0549], ["C", 0.1667, 0.5, 0.0694], ["C", 0.3333, 0.8333, 0.0694], ["C", 0.1667, 1.0, 0.0694], ["C", 0.3333, 0.3333, 0.0694], ["C", 0.5, 0.6667, 0.0694], ["C", 0.5, 0.1667, 0.0694], ["C", 0.6667, 0.5, 0.0694], ["C", 0.8333, 0.8333, 0.0694], ["C", 0.6667, 1.0, 0.0694], ["C", 0.8333, 0.3333, 0.0694], ["C", 0.0, 0.6667, 0.0694], ["C", 0.0, 0.1667, 0.0694], ["Si", 0.1667, 0.5, 0.1113], ["Si", 0.3333, 0.8333, 0.1113], ["Si", 0.1667, 1.0, 0.1113], ["Si", 0.3333, 0.3333, 0.1113], ["Si", 0.5, 0.6667, 0.1113], ["Si", 0.5, 0.1667, 0.1113], ["Si", 0.6667, 0.5, 0.1113], ["Si", 0.8333, 0.8333, 0.1113], ["Si", 0.6667, 1.0, 0.1113], ["Si", 0.8333, 0.3333, 0.1113], ["Si", 0.0, 0.6667, 0.1113], ["Si", 0.0, 0.1667, 0.1113], ["C", 0.1667, 0.6667, 0.1252], ["C", 0.3333, 0.0, 0.1252], ["C", 0.1667, 0.1667, 0.1252], ["C", 0.3333, 0.5, 0.1252], ["C", 0.5, 0.8333, 0.1252], ["C", 0.5, 0.3333, 0.1252], ["C", 0.6667, 0.6667, 0.1252], ["C", 0.8333, 0.0, 0.1252], ["C", 0.6667, 0.1667, 0.1252], ["C", 0.8333, 0.5, 0.1252], ["C", 0.0, 0.8333, 0.1252], ["C", 0.0, 0.3333, 0.1252], ["Si", 0.1667, 0.6667, 0.1669], ["Si", 0.3333, 0.0, 0.1669], ["Si", 0.1667, 0.1667, 0.1669], ["Si", 0.3333, 0.5, 0.1669], ["Si", 0.5, 0.8333, 0.1669], ["Si", 0.5, 0.3333, 0.1669], ["Si", 0.6667, 0.6667, 0.1669], ["Si", 0.8333, 0.0, 0.1669], ["Si", 0.6667, 0.1667, 0.1669], ["Si", 0.8333, 0.5, 0.1669], ["Si", 0.0, 0.8333, 0.1669], ["Si", 0.0, 0.3333, 0.1669], ["C", 1.0, 0.5, 0.1807], ["C", 0.1667, 0.8333, 0.1807], ["C", 0.0, 0.0, 0.1807], ["C", 0.1667, 0.3333, 0.1807], ["C", 0.3333, 0.6667, 0.1807], ["C", 0.3333, 0.1667, 0.1807], ["C", 0.5, 0.5, 0.1807], ["C", 0.6667, 0.8333, 0.1807], ["C", 0.5, 1.0, 0.1807], ["C", 0.6667, 0.3333, 0.1807], ["C", 0.8333, 0.6667, 0.1807], ["C", 0.8333, 0.1667, 0.1807], ["Si", 1.0, 0.5, 0.2225], ["Si", 0.1667, 0.8333, 0.2225], ["Si", 0.0, 0.0, 0.2225], ["Si", 0.1667, 0.3333, 0.2225], ["Si", 0.3333, 0.6667, 0.2225], ["Si", 0.3333, 0.1667, 0.2225], ["Si", 0.5, 0.5, 0.2225], ["Si", 0.6667, 0.8333, 0.2225], ["Si", 0.5, 1.0, 0.2225], ["Si", 0.6667, 0.3333, 0.2225], ["Si", 0.8333, 0.6667, 0.2225], ["Si", 0.8333, 0.1667, 0.2225], ["C", 0.1667, 0.6667, 0.2365], ["C", 0.3333, 0.0, 0.2365], ["C", 0.1667, 0.1667, 0.2365], ["C", 0.3333, 0.5, 0.2365], ["C", 0.5, 0.8333, 0.2365], ["C", 0.5, 0.3333, 0.2365], ["C", 0.6667, 0.6667, 0.2365], ["C", 0.8333, 0.0, 0.2365], ["C", 0.6667, 0.1667, 0.2365], ["C", 0.8333, 0.5, 0.2365], ["C", 0.0, 0.8333, 0.2365], ["C", 0.0, 0.3333, 0.2365], ["H", 0.1667, 0.6667, 0.2601], ["H", 0.3333, 0.0, 0.2601], ["H", 0.1667, 0.1667, 0.2601], ["H", 0.3333, 0.5, 0.2601], ["H", 0.5, 0.8333, 0.2601], ["H", 0.5, 0.3333, 0.2601], ["H", 0.6667, 0.6667, 0.2601], ["H", 0.8333, 0.0, 0.2601], ["H", 0.6667, 0.1667, 0.2601], ["H", 0.8333, 0.5, 0.2601], ["H", 0.0, 0.8333, 0.2601], ["H", 0.0, 0.3333, 0.2601], ["N", 0.923, 0.7806, 0.7712], ["La", 0.693, 0.3141, 0.7351], ["Al", 0.0635, 0.9561, 0.8637], ["Al", 0.5143, 0.452, 0.7859], ["O", 0.0073, 0.9606, 0.9607], ["O", 0.9711, 0.1396, 0.7278], ["O", 0.892, 0.9389, 0.8763], ["O", 0.566, 0.6248, 0.7724], ["La", 0.1583, 0.3987, 0.7415], ["Al", 0.5974, 0.478, 0.8545], ["O", 0.4668, 0.5458, 0.7172], ["O", 0.1114, 0.7311, 0.7295], ["O", 0.1644, 0.0646, 0.7611], ["O", 0.3918, 0.0175, 0.7474], ["La", 0.8442, 0.0286, 0.6806], ["Al", 0.5434, 0.7258, 0.733], ["N", 0.977, 0.4921, 0.9618], ["O", 0.91, 0.1658, 0.7859], ["Al", 0.7681, 0.2101, 0.7906], ["O", 0.9677, 0.4392, 0.7434], ["Al", 0.3456, 0.9846, 0.9444], ["N", 0.4734, 0.9945, 0.9145], ["Al", 0.7469, 0.7758, 0.7757], ["O", 0.1882, 0.8977, 0.9166], ["O", 0.6339, 0.8277, 0.9627], ["O", 0.8242, 0.1824, 0.6415], ["Al", 0.4883, 0.8246, 0.6624], ["O", 0.467, 0.8977, 0.8025], ["O", 0.9015, 0.6433, 0.9171], ["O", 0.5438, 0.3589, 0.6926], ["O", 0.208, 0.525, 0.7854], ["O", 0.7218, 0.8619, 0.8072], ["O", 0.576, 0.7961, 0.6927], ["Al", 0.1727, 0.5201, 0.6598], ["O", 0.2454, 0.2429, 0.7128], ["Al", 0.3466, 0.9537, 0.8185], ["O", 0.1788, 0.37, 0.6433], ["Al", 0.2752, 0.7536, 0.7147], ["Al", 0.3391, 0.9729, 0.6579], ["O", 0.4095, 0.7749, 0.742], ["Al", 0.9661, 0.33, 0.9479], ["O", 0.1184, 0.3098, 0.9616], ["Al", 0.5133, 0.3259, 0.6556], ["O", 0.3396, 0.6735, 0.6419], ["O", 0.2677, 0.6936, 0.8837], ["O", 0.7352, 0.215, 0.8296], ["Al", 0.9898, 0.5342, 0.7097], ["N", 0.4949, 0.4995, 0.9604], ["Al", 0.819, 0.0527, 0.7533], ["O", 0.3768, 0.8836, 0.6865], ["N", 0.8078, 0.1533, 0.9601], ["O", 0.1834, 0.847, 0.9672], ["Al", 0.3094, 0.8728, 0.8912], ["O", 0.8483, 0.5948, 0.7127], ["O", 0.3445, 0.664, 0.9631], ["Al", 0.2931, 0.2061, 0.8248], ["Al", 0.0332, 0.8091, 0.9427], ["Al", 0.0162, 0.8675, 0.6611], ["N", 0.1041, 0.0461, 0.826], ["Al", 0.8363, 0.5225, 0.9483], ["O", 0.371, 0.1567, 0.6434], ["Al", 0.4897, 0.6583, 0.9452], ["O", 0.3014, 0.4407, 0.8905], ["O", 0.0128, 0.7729, 0.8653], ["N", 0.1758, 0.5643, 0.6986], ["O", 0.6461, 0.8381, 0.6414], ["O", 0.8654, 0.6809, 0.9669], ["Al", 0.2594, 0.4727, 0.8176], ["Al", 0.5524, 0.8126, 0.824], ["Al", 0.3577, 0.1379, 0.7654], ["N", 0.1646, 0.8571, 0.6435], ["O", 0.1112, 0.3596, 0.8404], ["Al", 0.4261, 0.3653, 0.7199], ["O", 0.5229, 0.707, 0.907], ["La", 0.6777, 0.6399, 0.6829], ["O", 0.514, 0.4816, 0.6419], ["O", 0.62, 0.9017, 0.8576], ["O", 0.3355, 0.3665, 0.8038], ["Al", 0.3253, 0.2918, 0.8886], ["O", 0.6744, 0.3357, 0.6407], ["N", 0.0026, 0.9072, 0.7013], ["O", 0.9576, 0.3059, 0.909], ["O", 0.1671, 0.1214, 0.8861], ["O", 0.3876, 0.131, 0.8049], ["N", 0.7312, 0.8641, 0.7416], ["La", 0.0373, 0.6097, 0.784], ["La", 0.9795, 0.0962, 0.9206], ["Al", 0.6329, 0.9987, 0.9411], ["O", 0.4102, 0.6289, 0.8382], ["Al", 0.4894, 0.3368, 0.9472], ["O", 0.4191, 0.3093, 0.8546], ["Al", 0.1003, 0.0761, 0.7244], ["O", 0.1845, 0.8517, 0.8003], ["N", 0.7432, 0.4416, 0.8672], ["Al", 0.6916, 0.8369, 0.8852], ["La", 0.9051, 0.0997, 0.8351], ["O", 0.3608, 0.1572, 0.9632], ["N", 0.9775, 0.0002, 0.6446], ["O", 0.4935, 0.981, 0.6398], ["O", 0.8473, 0.3514, 0.6931], ["Al", 0.7699, 0.4107, 0.8256], ["Al", 0.4917, 0.9454, 0.7621], ["O", 0.7769, 0.3783, 0.7855], ["Al", 0.9642, 0.7691, 0.7309], ["N", 0.481, 0.3269, 0.7551], ["Al", 0.0767, 0.9312, 0.7916], ["O", 0.4918, 0.9921, 0.9677], ["O", 0.9598, 0.5202, 0.8288], ["La", 0.0395, 0.4857, 0.873], ["O", 0.464, 0.2942, 0.9103], ["N", 0.0058, 0.5017, 0.6427], ["O", 0.3548, 0.9734, 0.8571], ["O", 0.6661, 0.3661, 0.9618], ["N", 0.6752, 0.1002, 0.7577], ["O", 0.8517, 0.6944, 0.6439], ["Al", 0.8421, 0.3482, 0.6557], ["O", 0.6842, 0.6575, 0.8715], ["Al", 0.3847, 0.621, 0.8799], ["Al", 0.8452, 0.6414, 0.8792], ["La", 0.5864, 0.1688, 0.8777], ["O", 0.633, 0.4728, 0.8162], ["O", 0.7351, 0.9756, 0.9126]]}, "definitions": "The barrier for holes is the channel's valence edge less the insulator's, and that for electrons is the insulator's conduction edge less the channel's. By our own rule, the glass's valence edge passes over one filled level for every 20 anions, which in oxides usually puts it 0.2 to 0.7 eV under the highest, and with nitrogen can put it further. Its conduction edge passes over up to as many empty levels that are spread over fewer than ten atoms.", "run_times": ["r²SCAN and HSE06 on the channel's crystal (8 atoms): 8 s on 16 vCPUs (Intel Xeon).", "melt, quench and vibrations of the glass with PET-MAD, 6 runs (118 atoms): 2,097 to 2,229 s each on 4 vCPUs (AMD EPYC).", "r²SCAN relaxation of the glass in the DFT code, 6 runs (118 atoms): 132 to 334 s each on 16 vCPUs (Intel Xeon).", "levels of the glass in the DFT code, once with HSE06 and twice with dielectric-dependent PBE0, 6 runs (118 atoms): 230 to 458 s each on 16 vCPUs (AMD EPYC, Intel Xeon).", "melt and quench of the insulator on the channel with PET-MAD, 10 runs (290 atoms): 1,246 to 1,820 s each on 16 vCPUs (AMD EPYC).", "r²SCAN relaxation of the stack in the DFT code, 10 runs (386 atoms): 142 to 426 s each on 16 vCPUs (AMD EPYC, Intel Xeon)."]}